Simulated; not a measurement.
{"step": "Ta((CH3)3CNH)(NH3)* → Ta((CH3)3CNH2)(NH2)*", "face": "ε-TaN(10-11)", "about": "Part of a network of reactions for the thermal atomic layer deposition of TaN on itself. The slab was cut from the crystal at rev-vdW-DF2's lattice (a = 5.210, c = 2.913 Å), and is 9.2 Å thick, with its lowest 58% of atoms held and N outermost. In rev-vdW-DF2 it had the lowest surface energy of 12 endings with the film's own formula, of 4 low-index faces that aren't polar, each in its smallest cell. In rev-vdW-DF2's tests of this slab with Cl, CO and an adatom, a finer k-mesh than the energies' moved an energy of adsorption by up to 0.02 eV (0.7%), a wider cell (where the site was the same) by 0.006 eV (0.3%), and more held layers by 0.03 eV (1.1%), where the percentages are of those energies' mean size. Vibrations are taken on a rigid slab, so by the reduced mass the stretch of a bond to one of its N, other than H's, can be a quarter or more too low. The film is taken to be this form of the crystal, though it may grow in another, or be amorphous.", "method": "Plane-wave PAW DFT in our DFT code. rev-vdW-DF2 made the structures and vibrations, from starts that learned potentials proposed, and r²SCAN+rVV10, optB88-vdW and RPBE are single points on those structures. optB88-vdW is close kin to rev-vdW-DF2, so their agreement shows little, and RPBE has no dispersion, so it binds large fragments too weakly. A star marks what is adsorbed. Each fragment is alone in its cell on a clean face, where a film that grows is crowded and rough. Energies are electronic, with no zero-point energy unless they say so. The slab is Ta48N48, with its lowest 56 atoms held, in a cell of 1.12 nm² by 27.5 Å, with a dipole correction. Its k-mesh is 2×2 shifted for structures and 3×3 shifted for energies, which are extrapolated from a Gaussian smearing of 0.2 eV. Each energy had a search for lower electronic states. rev-vdW-DF2's also tested for a magnet, and the other methods have spin only where it found one. Wavenumbers are with the slab held still, so by the reduced mass the stretch of a bond to one of its atoms is too low, by up to about half where that atom is much the lighter. Reactants and products are each at their lowest found, and apart, from runs that aren't among those timed here. Atoms count as bonded within 1.22 times the sum of their covalent radii plus 0.1 Å, and hollows of different stacking aren't told apart.", "search": "The learned potential PET-MAD began 18 scans and 40 guesses with the bonds half made, and refined the lowest, which it also tried at 24 other places. Another learned potential climbed from 32 copies of the lowest tops. DFT tried 3 of the lowest paths, and a lower one may exist. Moves between sites and conformers are taken to be faster than the step. One calculator jumped between all these structures, which is the likely cause of any warning on its trajectory's energy.", "known_errors": ["Against 15 barriers of small molecules on Ru, Rh, Ir and NiAl, derived from measurements (three are those of functionals that match molecular beams, one of them RPBE), the mean absolute error was 0.41 eV (46% of the mean size) in rev-vdW-DF2, 0.50 (55%) in r²SCAN+rVV10, 0.35 (39%) in optB88-vdW and 0.16 (18%) in RPBE. On average rev-vdW-DF2 put the 7 from the gas 0.56 eV (77%) too low, the 5 splittings on the surface 0.29 eV (31%) too low and the 3 recombinations 0.28 eV (22%) too high. In rev-vdW-DF2, 29 differences between them of over 0.2 eV (0.87 on average) were 58% off, and 86% had the right sign. So rev-vdW-DF2 missed our pass mark (0.2 eV and 25%, with differences under 50% off and 85% right in sign). RPBE met it. Trends between faces are barely tested. No measured case had a halogen, a precursor or a large ligand, or was on Mo or a silicide.", "In all 26 whole reactions that were checked against tabulated enthalpies (of metal halides, carbonyls and RuO₄), all four methods put the way from the gaseous precursor to the film too far uphill, by a mean 1.6 to 1.9 eV a molecule (47% to 57% of the mean size). Their spread doesn't show this error, and how it's shared among the steps is unknown.", "A random 162 steps were searched again on PET-MAD alone, about three times as hard and from another seed. In rev-vdW-DF2 its top was over 0.1 eV lower (about 14% of a typical barrier) in 24, and that much higher in 11. Only 10 of the lower ones were converged saddles that lead to the products, and those were at most 0.5 eV lower.", "As a test of the program alone, VASP made r²SCAN+rVV10 single points on the same structures for 1099 steps of smaller fragments without spin. Its barriers differed from our DFT code's by a mean 0.004 eV (0.6% of their mean size), and by at most 0.03."], "outcome": "The top is a saddle that was converged on DFT's forces, with a negative curvature along its mode. DFT relaxations from its two sides gave the structures before and after it. Those could stop at 0.05 eV/Å, so either may be a shelf and no true minimum.", "top_above_the_reactants_eV": {"rev-vdW-DF2": 1.04, "r²SCAN+rVV10": 1.1, "optB88-vdW": 1.08, "RPBE": 0.66, "range": "0.44 eV, 45% of their mean size (0.06 eV without RPBE)"}, "reaction_energy_eV": {"rev-vdW-DF2": -0.07, "r²SCAN+rVV10": -0.05, "optB88-vdW": -0.07, "RPBE": -0.45, "range": "0.40 eV, 250% of their mean size (0.02 eV without RPBE)", "signs": "agree"}, "rates": {"about": "By transition-state theory, at kT/h over the highest in free energy of the top and the two sides, with no tunnelling, diffusion or count of equivalent paths. Where two fragments meet, a constant is per site, and is to be multiplied by both coverages. The adsorbate's atoms vibrate harmonically on a rigid slab, with imaginary modes and those under 50 cm⁻¹ raised to that, which understates the entropy of what is loosely bound.", "°C": [200, 300, 400], "forward": {"rev-vdW-DF2_zero_point_change_to_the_top_eV": -0.11, "rev-vdW-DF2_prefactor_over_the_top_at_300_°C_per_s": "3.9e+12", "log10_rate_constant_per_s": {"rev-vdW-DF2": [2.7, 4.4, 5.6], "r²SCAN+rVV10": [2.0, 3.8, 5.2], "optB88-vdW": [2.2, 4.1, 5.3], "RPBE": [6.7, 7.7, 8.5], "range": [4.7, 3.9, 3.3], "range_without_RPBE": [0.7, 0.6, 0.4]}}, "backward": {"rev-vdW-DF2_zero_point_change_to_the_top_eV": -0.16, "rev-vdW-DF2_prefactor_over_the_top_at_300_°C_per_s": "6.1e+12", "log10_rate_constant_per_s": {"rev-vdW-DF2": [2.7, 4.5, 5.8], "r²SCAN+rVV10": [2.2, 4.1, 5.4], "optB88-vdW": [2.2, 4.1, 5.4], "RPBE": [2.6, 4.4, 5.7], "range": [0.5, 0.4, 0.4], "range_without_RPBE": [0.5, 0.4, 0.4]}}}, "in_rev-vdW-DF2": {"apart": {"Ta((CH3)3CNH)(NH3)*": "Ta to 2 N and 4 Ta; H to 1 Ta; N to 1 Ta", "Ta((CH3)3CNH2)(NH2)*": "Ta to 2 N and 4 Ta; N to 1 Ta"}, "along_the_path": {"before": {"eV_against_the_top_on_the_structures_mesh": -0.29, "parting_N17–H18_Å": 1.04, "forming_N15–H18_Å": 2.21, "bonded": "Ta to 2 N and 4 Ta; N to 1 Ta"}, "top": {"eV_against_the_top_on_the_structures_mesh": 0.0, "parting_N17–H18_Å": 1.27, "forming_N15–H18_Å": 1.4, "bonded": "Ta to 2 N and 4 Ta; N to 1 Ta"}, "after": {"eV_against_the_top_on_the_structures_mesh": -0.99, "parting_N17–H18_Å": 2.93, "forming_N15–H18_Å": 1.03, "bonded": "Ta to 2 N and 4 Ta; N to 1 Ta"}}, "at_the_top": {"bonds_to_the_slab_Å": {"Ta1–N(s)": [1.94, 2.07], "Ta1–Ta(s)": [2.78, 2.96, 3.03, 3.46], "N17–Ta(s)": [2.34]}, "own_bonds_Å": {"C2–C6": 1.54, "C6–C7": 1.53, "C6–C11": 1.53, "Ta1–N15": 2.15, "C6–N15": 1.49, "Ta1–N17": 2.41, "Ta1–H18": 2.19, "N17–H18": 1.27}, "bader_charge_e": 0.83, "bader_charges_e": {"Ta1": 1.45, "C2": 0.01, "C6": 0.36, "C7": 0.01, "C11": 0.02, "N15": -1.2, "N17": -1.26}, "work_function_eV": {"clean": 4.28, "with_it": 3.21}, "d_band_centre_of_the_bonded_atoms_when_clean_eV": 0.95, "largest_move_of_a_slab_atom_Å": 0.18, "wavenumbers_cm-1": "1143i 40 43 57 77 113 127 145 154 186 237 254 288 290 329 360 365 418 439 480 512 550 564 736 759 821 895 905 928 937 1003 1016 1137 1187 1208 1303 1346 1351 1378 1424 1430 1432 1447 1449 1455 1461 1570 1601 2918 2928 2934 2984 2994 2995 2999 3006 3013 3287 3306 3382", "structure_Å": "Ta1 0.00 0.00 0.98; C2 -2.33 0.93 3.75; H3 -2.56 -0.10 4.04; H4 -2.96 1.61 4.36; H5 -2.61 1.06 2.69; C6 -0.84 1.24 3.94; C7 -0.53 2.67 3.51; H8 -1.13 3.39 4.09; H9 0.53 2.91 3.66; H10 -0.77 2.83 2.44; C11 -0.45 1.05 5.41; H12 -0.66 0.01 5.74; H13 0.62 1.25 5.56; H14 -1.03 1.72 6.06; N15 -0.03 0.32 3.11; H16 0.08 -0.59 3.59; N17 2.18 0.61 1.79; H18 1.27 0.62 2.67; H19 2.62 1.55 1.80; H20 2.88 -0.05 2.15; Ta(s) -1.61 0.29 -1.27; Ta(s) 0.41 -2.38 -0.84; Ta(s) 0.35 2.90 -0.87; N(s) 0.48 0.86 -0.83; Ta(s) 2.56 0.19 -0.48; N(s) -1.17 -1.32 0.17"}}, "run_times": ["a search for a fragment's poses with the learned potential PET-MAD (116 atoms): 1,375 s on 16 vCPUs (Intel Xeon).", "a search for a step's saddles with the learned potential PET-MAD (116 atoms): 1,213 s on 16 vCPUs (Intel Xeon).", "rev-vdW-DF2 search for a saddle and its ends in our DFT code, with the learned potential PET-MAD choosing the steps, 2 runs (116 atoms): 2,704 to 2,807 s each on 16 vCPUs (Intel Xeon).", "rev-vdW-DF2 relaxation of a slab in our DFT code (96 atoms): 72 s on 16 vCPUs (AMD EPYC).", "rev-vdW-DF2 single point on a slab in our DFT code, with a search for lower electronic states, 3 runs (96 to 116 atoms): 88 to 1,138 s each on 16 vCPUs (AMD EPYC, Intel Xeon).", "r²SCAN+rVV10 single point on a slab in our DFT code, with a search for lower electronic states, 2 runs (96 to 116 atoms): 216 to 280 s each on 16 vCPUs (AMD EPYC).", "optB88-vdW single point on a slab in our DFT code, with a search for lower electronic states, 2 runs (96 to 116 atoms): 127 to 243 s each on 16 vCPUs (AMD EPYC, Intel Xeon).", "RPBE single point on a slab in our DFT code, with a search for lower electronic states, 2 runs (96 to 116 atoms): 101 to 103 s each on 16 vCPUs (AMD EPYC, Intel Xeon).", "searches for saddles and their ends with a learned potential, and not DFT (116 atoms): 24 s on one shared H100.", "rev-vdW-DF2 force constants of an adsorbate by finite differences in our DFT code, 4 runs (116 atoms): 1,429 to 2,465 s each on 16 vCPUs (AMD EPYC, Intel Xeon)."]}